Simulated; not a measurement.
{"formula": "NaLa6OsI12", "space_group": "R-3", "property": "a calculation that gave no result", "of": {"calculation": "magnetocrystalline anisotropy", "settings": {"functional": "r2SCAN", "self-consistent": true}}, "method": {"name": "magnetocrystalline anisotropy, for the crystal as relaxed in r²SCAN+rVV10", "program": "dft"}, "notes": ["The remaining notes are on the crystal's structure and ground state.", "With spin–orbit coupling a gap in r²SCAN+rVV10 is usually too narrow, so it needn't be nearer the real one than the gap without.", "r²SCAN+rVV10 can choose the wrong magnetic order, or give one to a crystal that really has none."], "caution": "The crystal's structure or ground state is in some doubt; see the notes after the results.", "structure": {"cell": {"a": 16.133, "c": 11}, "sites": [["Na", "3a", 0, 0, 0], ["La", "18f", 0.0455, 0.1621, 0.3481], ["Os", "3b", 0, 0, 0.5], ["I", "18f", 0.0196, 0.5883, 0.1653], ["I", "18f", 0.0515, 0.1829, 0.8368]], "relaxed_in": "r²SCAN+rVV10", "starting_structure": "a measured one from the Crystallography Open Database"}, "ground_state": {"method": "r²SCAN+rVV10", "program": "dft", "energy_above_hull_meV_per_atom": 0, "magnetic_order": "antiferromagnetic"}, "notes_on_the_results": {"notes": ["The anisotropy is not settled, since in a self-consistent run the spins turn away from a direction that was to be compared, as no symmetry holds them to it. Second variation alone doesn't have that trouble. The finest k-mesh has 27 points, with a smearing of 0.05 eV.", "The remaining notes are on the crystal's structure and ground state.", "The ground state's band edges weren't searched for again with spin–orbit coupling, so its gap with that may be too wide.", "Where a spin is spread over several atoms, as here, the gap in r²SCAN+rVV10 was typically about half of HSE06's in our tests."]}, "run_times": {"this_calculation": ["r²SCAN single point with force-theorem magnetic anisotropy, stopped by an error (40 atoms, 3×3×3 k-mesh, spin-polarised): 23 min on 16 vCPUs (AMD EPYC).", "r²SCAN single point (40 atoms, 3×3×3 k-mesh, spin-polarised): 1.8 min on 16 vCPUs (AMD EPYC).", "pymatgen, Ewald sums of magnetic dipoles: 1 s on 4 vCPUs (Intel Xeon).", "r²SCAN+SOC single point (40 atoms, 3×3×3 k-mesh): 44 min on 32 vCPUs (AMD EPYC).", "Together these used 30 vCPU-hours."]}}